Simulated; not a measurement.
{"formula": "C10H6CoN6NaO8", "space_group": "P-1", "property": "band gap under pressure", "method": {"name": "r²SCAN+rVV10, from cells of slightly less and more volume with the shape and atoms relaxed, at 0 K", "program": "dft", "known_error": "In our tests of r²SCAN on nine mostly stiff crystals without moments, the gap's dE/d ln V was on average 1.0 eV from the measured one and its dE/dP 7 meV per GPa, though a soft crystal's error per GPa can be many times that."}, "notes": ["The remaining notes are on the crystal's structure and ground state.", "The gap in r²SCAN+rVV10 is typically 20 to 30% too narrow, by our tests."], "caution": "Some of these results are doubtful; see the notes after them.", "structure": {"cell": {"a": 6.057, "b": 7.029, "c": 8.81, "alpha": 98.58, "beta": 100.79, "gamma": 112.69}, "sites": [["Na", "1a", 0, 0, 0], ["Co", "1f", 0.5, 0, 0.5], ["C", "2i", 0.0483, 0.6124, 0.3449], ["C", "2i", 0.0748, 0.5786, 0.7719], ["C", "2i", 0.2644, 0.4943, 0.1322], ["C", "2i", 0.3573, 0.1494, 0.7434], ["C", "2i", 0.3896, 0.6863, 0.2446], ["O", "2i", 0.2456, 0.1708, 0.8433], ["O", "2i", 0.2751, 0.9884, 0.6235], ["O", "2i", 0.3084, 0.2857, 0.4319], ["O", "2i", 0.3429, 0.107, 0.2247], ["N", "2i", 0.033, 0.3605, 0.1242], ["N", "2i", 0.2811, 0.7402, 0.3525], ["N", "2i", 0.3655, 0.1501, 0.3702], ["H", "2i", 0.0364, 0.3364, 0.569], ["H", "2i", 0.2643, 0.6852, 0.7795], ["H", "2i", 0.3509, 0.4457, 0.0464]], "relaxed_in": "r²SCAN+rVV10", "starting_structure": "a measured one from the Crystallography Open Database"}, "values": {"gap_slope_with_pressure_meV_per_GPa": 38.6, "gap_slope_with_log_volume_eV": -0.85, "least_direct_gap_slope_with_log_volume_eV": -0.87, "hydrostatic_bulk_modulus_GPa": 22.1}, "ground_state": {"method": "r²SCAN+rVV10", "program": "dft", "energy_above_hull_meV_per_atom": 346, "band_gap_eV": 2.59, "magnetic_order": "none"}, "notes_on_the_results": {"notes": ["With 2% less and more volume (steps of 0.02 in ln V), and the shape and atoms relaxed, the pressure changes by +0.48 and −0.40 GPa, which is a bulk modulus of 22.1 GPa. Each 1% of volume changes a by 0.55%, b by 0.52% and c by 0.04%, and the angles too.", "The r²SCAN+rVV10 gap changes by +16 meV when squeezed and by −18 meV when stretched, so dE/d ln V is −0.85 eV and dE/dP is 38.6 meV per GPa.", "The least direct gap changes by +17 meV when squeezed and by −17 meV when stretched, so its dE/d ln V is −0.87 eV and its dE/dP is 39.3 meV per GPa.", "A slope of under 1 eV in the volume is within the method's error, so even its sign is unsure."]}, "run_times": {"this_property": ["r²SCAN+rVV10 relaxation in a fixed cell, 11 runs (32 atoms, 120 k-points): from 22 s (4 steps) to 62 s (8 steps) on 16 vCPUs (AMD EPYC), summing to 7.8 min.", "r²SCAN+rVV10 single point with band energies, 3 runs (32 atoms, bands at 78 k-points): from 15 s (36 k-points) to 18 s (40 k-points) on 16 vCPUs (AMD EPYC), summing to 49 s.", "Together these used 2.3 vCPU-hours."]}}